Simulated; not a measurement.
{"property": "adsorption energy", "adsorbate": "TiBr4", "adsorbate_name": "titanium tetrabromide", "adsorbate_formula": "Br4Ti", "surface": "bare W(110)", "series": ["Adsorption of compounds of Ti on bare W(110), changing the ligands", "Adsorption of the compounds MBr4 on bare W(110), changing the central atom M", "Adsorption of TiBr4 on the close-packed faces of bare metals, changing the metal", "Adsorption of TiBr4 on the metals, nitrides and oxides that meet in selective deposition, changing the surface"], "definition": "The energy of the slab with one adsorbate, less those of the relaxed clean slab and the free adsorbate, so that a negative one means binding. It has no zero-point, thermal or spin–orbit term.", "method": "Plane-wave PAW DFT, with a dipole correction and Gaussian smearing of 0.2 eV, extrapolated to none. r²SCAN+rVV10 relaxed the slabs at a cutoff of 570 eV with a Γ-centred 3×3 mesh. rev-vdW-DF2 and vdW-DF2 each relaxed the lowest structure and its references again, with no search of its own (so a looser form may be lower in it) and with the slab scaled to its own lattice, at 510 eV (570 for vdW-DF2). The free adsorbate is in a box, at Γ with 0.01 eV of smearing. The DFT code's cutoffs are the middle of a smooth edge, and its single points have its search for lower electronic states. The slab's runs have no spin, and that with the adsorbate was tested for a magnetic state.", "slab": "The slab was cut from the bulk crystal, with 4 atomic layers. The lowest 2 are held at the bulk's places. Its cell has 64 W, and one adsorbate on one side, which is 0.88 per nm².", "search": "The learned potential PET-MAD with D3 and another learned potential proposed poses from 208 starts and 48 further moves. DFT took a few steps in 12 trials, and went on to relax 4. The search was for the whole molecule, and didn't look for its reactions, whose products may lie much lower. Starts were put in contact, so a barrier may lie between the gas and a structure here.", "known_errors": "Against 16 measured energies of NH₃ and small organic molecules on Cu, Ag, Au and Pt, r²SCAN+rVV10 failed our check. It missed them by 0.22 eV on average (31% of their mean), always binding too strongly, and changes between like cases by 0.22 eV (42%). The other methods' errors in the energies were 11% in rev-vdW-DF2, 34% in vdW-DF2 and 55% in RPBE (4 cases). None of those adsorbates had Br or Ti. Against the RPA on its own structures, on Cu, Ru, Mo and TiN, r²SCAN+rVV10 bound molecules more strongly by 0.42 eV on average (44%, in 38 cases), and atoms and radicals by 0.45 eV (12%, in 17). rev-vdW-DF2 did so by 21% and 13%. In 70 random cases, two searches that were at least as thorough as this one differed by over 0.05 eV in five (by up to 1.2 eV, or about 50%), and in a sixth only one of them found a minimum with the molecule whole. So a lower structure is missed in a few per cent or more. In 25 cases, 1.3 to 2 times the area moved the energy by 0.02 eV on average (1%), and 0.19 at most. On ten metallic faces two more held layers moved CO's and O's energies by 0.06 eV on average (2%), and by 0.13 at most.", "doubts": ["Some of these results are doubtful; see the notes after them."], "adsorption_energy_eV": {"r²SCAN+rVV10": -4.37, "rev-vdW-DF2": null, "vdW-DF2": -2.26}, "why_null": {"rev-vdW-DF2": "It didn't keep this form in that functional. It is split into Br2Ti (bonded to the surface's W) and 2 × Br (bonded to the surface's W). Within the adsorbate 2 Br–Ti bonds opened."}, "agreement": "The 2 functionals agree on the sign. They span 2.11 eV, or 48% of r²SCAN+rVV10's value.", "lower_product_from_another_start": {"about": "So in r²SCAN+rVV10 the whole adsorbate is at best metastable. The barrier to this wasn't calculated and may be high, and other products may lie lower.", "binding": "It is split into Br2Ti (bonded to the surface's W) and 2 × Br (bonded to the surface's W). Within the adsorbate 2 Br–Ti bonds opened.", "energy_from_the_same_zero_eV": {"r²SCAN+rVV10": -4.73, "rev-vdW-DF2": -4.25, "vdW-DF2": -2.52}}, "in_r²SCAN+rVV10": {"geometry": {"about": "A bond here is a distance within 0.4 Å of the sum of two covalent radii, or 0.3 Å with H.", "binding": "Its Ti is bonded to 4 W of the surface; 2 of its Br are each bonded to 3 W of the surface; 2 of its Br are each bonded to 2 W of the surface.", "bonds_to_the_surface": {"adsorbate Ti (which had bonds to 4 Br) to surface W": {"ang": [2.55, 2.55, 3.31, 3.31], "bond_index_ICOBI": [0.82, 0.82, null, null]}, "adsorbate Br (which had bonds to 1 Ti) to surface W": {"ang": [2.68, 2.68, 2.75, 2.75, 2.78, 2.78, 2.83, 2.83, 3.0, 3.01], "bond_index_ICOBI": [0.32, 0.32, 0.3, 0.3, 0.23, 0.23, 0.23, 0.23, 0.18, 0.18]}}, "height_of_its_lowest_Ti_over_the_outermost_W_ang": 2.07, "its_most_changed_bonds_free_and_adsorbed_ang": {"Br–Ti": [[2.32, 2.947], [2.321, 2.945], [2.32, 2.593], [2.321, 2.594]]}, "largest_move_in_the_slab_but_for_H_ang": {"W": 0.08}, "shortest_distance_to_its_periodic_images_ang": 5.55}, "parts_of_the_energy_eV": {"straining_the_slab": 0.3, "straining_the_adsorbate": 4.78, "between_its_periodic_images_without_the_slab": -0.01, "joining_the_two_in_those_shapes": -9.44}, "rVV10's_term_within_the_whole_eV": -1.0, "bader_charges_e": {"net_on_the_adsorbate's_atoms": -1.13, "at_its_closest_bonds_before_and_after": {"adsorbate Ti (which had bonds to 4 Br)": [1.87, 1.25], "adsorbate Br (which had bonds to 1 Ti)": [-0.47, -0.58], "surface W": [-0.06, -0.07]}}, "dipole_of_the_free_adsorbate_debye": 0.0, "work_function_clean_and_covered_eV": [4.99, 4.2], "d_band_centre_of_the_clean_site_from_the_fermi_level_eV": {"W": 0.0}, "vibrations": {"about": "Harmonic and unscaled. The slab is fixed but for atoms bonded to the adsorbate (unless 6.5 or more times as heavy as their partner), so some modes are partly the slab's. The zero-point change is with all of it fixed. The adsorbed list has only modes with over 12% of their kinetic energy on the adsorbate. Modes against the surface are rough, and those under 100 cm⁻¹ aren't listed.", "free_per_cm": [396, 395, 395, 232], "adsorbed_per_cm": [295, 247, 191, 188, 170, 168, 157, 148, 140, 123, 120, 116, 115, 110, 110, 106, 106], "change_of_zero_point_energy_on_adsorption_eV": 0.0}, "other_relaxed_structures": [{"binding": "Its Ti is bonded to 4 W of the surface; 2 of its Br are each bonded to 3 W of the surface; 2 of its Br are each bonded to 1 W of the surface.", "closest_bonds": ["adsorbate Ti (which had bonds to 4 Br) to surface W, 2.60 Å", "adsorbate Ti (which had bonds to 4 Br) to surface W, 2.60 Å"], "energy_from_the_same_zero_eV": -4.37}, {"binding": "Its Ti is bonded to 1 W of the surface; 2 of its Br are each bonded to 1 W of the surface; 2 of its Br are each bonded to 2 W of the surface.", "closest_bonds": ["adsorbate Ti (which had bonds to 4 Br) to surface W, 2.38 Å", "adsorbate Br (which had bonds to 1 Ti) to surface W, 2.69 Å"], "energy_from_the_same_zero_eV": -4.24}], "structure": {"about": "In Å, from the slab's nearest atom, with z along the outward normal.", "cell_ang": [[10.951, 0.0, 0.0], [-3.65, 10.325, 0.0], [0.0, 0.0, 28.0]], "adsorbate": ["Ti -0.41 1.33 2.13", "Br 2.13 1.50 2.63", "Br -2.95 1.16 2.63", "Br -0.57 4.27 2.25", "Br -0.25 -1.61 2.25"], "nearest_atoms_of_the_slab": ["W 0.00 0.00 0.00", "W -0.82 2.67 0.00", "W 1.01 -2.58 0.10", "W -1.83 5.24 0.10", "W -2.71 0.08 0.11", "W 1.89 2.59 0.11", "W 0.98 5.20 0.07", "W -1.80 -2.54 0.07", "W 2.80 0.04 0.10", "W -3.62 2.63 0.10", "W 4.62 2.62 0.04", "W -5.44 0.04 0.04"]}}, "as_the_other_functionals_relaxed_it": {"vdW-DF2": {"lattice_longer_by_percent": 2.7, "binding": "Its Ti is bonded to 4 W of the surface; 2 of its Br are each bonded to 1 W of the surface; 2 of its Br are each bonded to 2 W of the surface.", "bond_from_its_Ti_to_W_ang": 2.68}}, "orbital_levels_from_the_vacuum_eV": {"about": "An empty level within 1.2 eV of the vacuum is left out.", "r²SCAN+rVV10": {"free_adsorbate": {"highest_filled": -7.85, "lowest_empty": -4.44}}}, "notes_on_the_results": {"doubts": ["It counts as whole, but has 2 Br–Ti bonds stretched by over 18%, and so has gone part of the way to a reaction."]}, "runs_below": "They are those on the slab with its adsorbate, and any that ran out of memory. The references' had like inputs, and are left out with their warnings. The first steps were stopped after six on purpose, which the DFT code can call a failure.", "run_times": ["relaxations with a learned potential, and not DFT (69 atoms): 20 s on one shared H100.", "search for poses with the learned potential PET-MAD-S 1.6.0 and D3 (69 atoms): 373 s on 16 vCPUs (Intel Xeon).", "r²SCAN+rVV10 first steps from several poses in the DFT code, 4 runs (69 atoms): 477 to 2,167 s each on 8 vCPUs (AMD EPYC).", "r²SCAN+rVV10 relaxation (69 atoms): 198 s on 8 vCPUs (AMD EPYC).", "r²SCAN+rVV10 forces at displaced structures, for vibrations, in the DFT code, 2 runs (69 atoms): 7,595 to 9,613 s each on 8 vCPUs (AMD EPYC).", "r²SCAN+rVV10 single point, 2 runs (69 atoms): 1,004 to 1,248 s each on 16 vCPUs (AMD EPYC, Intel Xeon).", "r²SCAN+rVV10 single point, 3 runs (69 atoms): 298 to 329 s each on 8 vCPUs (AMD EPYC).", "run in the DFT code that needed more memory: 329 s on 8 vCPUs (AMD EPYC).", "rev-vdW-DF2 relaxation, 2 runs (69 atoms): 176 to 190 s each on 8 vCPUs (AMD EPYC).", "rev-vdW-DF2 single point, 2 runs (69 atoms): 82 to 101 s each on 8 vCPUs (AMD EPYC).", "vdW-DF2 relaxation, 2 runs (69 atoms): 378 to 578 s each on 8 vCPUs (AMD EPYC).", "vdW-DF2 single point, 2 runs (69 atoms): 64 to 164 s each on 16 vCPUs (AMD EPYC)."]}